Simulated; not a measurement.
{"formula": "Y3MgRh2", "space_group": "P4/mmm", "property": "electric field gradients and quadrupole couplings", "method": {"name": "r²SCAN", "program": "dft", "known_error": "In our tests on 74 crystals, 83 quadrupole couplings of various elements lay typically 10% from the measured ones, and within 25% four times in five, though small ones can be far off."}, "notes": ["The gradients are for atoms at rest. Vzz is the tensor's principal value of largest size. A coupling is the size of eQVzz/h, for the isotope's tabulated quadrupole moment Q (Stone, IAEA, INDC(NDS)-0833, 2021). A site's number counts its element's sites in the structure's order."], "caution": "Some of these results are doubtful; see the notes after them.", "values": {"sites": {"Y1": {"Vzz_1e21_V_per_m2": 1.23, "asymmetry": 0.0}, "Y2": {"Vzz_1e21_V_per_m2": 1.52, "asymmetry": 0.0}, "Mg": {"Vzz_1e21_V_per_m2": 0.53, "asymmetry": 0.0, "Vzz_axis": "along c", "isotope": "25Mg", "quadrupole_coupling_size_MHz": 2.54, "highest_NQR_line_MHz": 0.763}, "Rh": {"Vzz_1e21_V_per_m2": -1.43, "asymmetry": 0.0}}}, "structure": {"cell": {"a": 3.473, "c": 11.248}, "sites": [["Y", "1a", 0, 0, 0], ["Y", "2g", 0, 0, 0.2961], ["Mg", "1d", 0.5, 0.5, 0.5], ["Rh", "2h", 0.5, 0.5, 0.1544]], "relaxed_in": "r²SCAN", "starting_structure": "a calculated one from the Alexandria database"}, "ground_state": {"method": "r²SCAN", "program": "dft", "energy_above_hull_meV_per_atom": 47, "magnetic_order": "none"}, "notes_on_the_results": {"notes": ["At Y1, Y2 and Rh, a coarser mesh of k-points may change the gradient by up to a quarter, or by 0.04 × 10²¹ V/m² where it is small."]}, "run_times": {"this_property": ["r²SCAN single point with electric field gradients (6 atoms, 2,890 k-points): 11 s on 16 vCPUs (AMD EPYC).", "r²SCAN single point with electric field gradients (6 atoms, 1,296 k-points): 18 s on 4 vCPUs (AMD EPYC).", "Together these used 4.1 vCPU-minutes."]}}